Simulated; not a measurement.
{"formula": "CuGaSe2", "space_group": "I-42d", "property": "band gap under pressure", "method": {"name": "r²SCAN, from cells of slightly less and more volume with the shape and atoms relaxed, at 0 K", "program": "dft", "known_error": "In our tests of r²SCAN on nine mostly stiff crystals without moments, the gap's dE/d ln V was on average 1.0 eV from the measured one and its dE/dP 7 meV per GPa, though a soft crystal's error per GPa can be many times that."}, "notes": ["The remaining notes are on the crystal's structure and ground state.", "r²SCAN puts Cu's and Ag's filled d levels too high, so such a compound's gap is typically 0.6 to 1.1 eV too narrow, and can close."], "values": {"gap_slope_with_pressure_meV_per_GPa": 64.9, "gap_slope_with_log_volume_eV": -4.53, "least_direct_gap_slope_with_log_volume_eV": -4.53, "hydrostatic_bulk_modulus_GPa": 69.9}, "measured": ["Measured: bulk modulus 71 GPa (chalcopyrite)."], "structure": {"cell": {"a": 5.608, "c": 11.097}, "sites": [["Cu", "4a", 0, 0, 0], ["Ga", "4b", 0, 0, 0.5], ["Se", "8d", 0.2464, 0.25, 0.125]], "relaxed_in": "r²SCAN", "starting_structure": "a measured one from the Crystallography Open Database"}, "ground_state": {"method": "r²SCAN", "program": "dft", "energy_above_hull_meV_per_atom": 0, "band_gap_eV": 0.57, "magnetic_order": "none"}, "notes_on_the_results": {"notes": ["With 2% less and more volume (steps of 0.02 in ln V), and the shape and atoms relaxed, the pressure changes by +1.46 and −1.33 GPa, which is a bulk modulus of 69.9 GPa. Each 1% of volume changes a by 0.34% and c by 0.32%.", "The r²SCAN gap changes by +92 meV when squeezed and by −89 meV when stretched, so dE/d ln V is −4.53 eV and dE/dP is 64.9 meV per GPa.", "The gap stays direct, so the least direct gap has nearly the same slope."]}, "run_times": {"this_property": ["r²SCAN relaxation in a fixed cell, 5 runs (8 atoms, 245 k-points): from 16 s (1 step) to 62 s (3 steps) on 4 vCPUs, summing to 2.7 min.", "r²SCAN single point with band energies, 3 runs (8 atoms, 147 k-points): from 13 s (bands at 40 k-points) to 13 s (bands at 37 k-points) on 4 vCPUs (AMD EPYC), summing to 39 s.", "Together these used 13 vCPU-minutes."]}}